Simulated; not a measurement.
{"formula": "Li4Al3Ge3O12Br", "space_group": "P-43n", "property": "infrared spectrum", "method": {"name": "r²SCAN, from the harmonic vibrations at Γ and the Born charges", "program": "dft", "known_error": "In our tests of r²SCAN on 200 measured infrared and Raman lines of 41 crystals, half of the frequencies were within 1.6% and nine in ten within 7%, soft ones worst, but no intensity was compared with a measurement."}, "notes": ["By symmetry, the optical modes are 4A1 + 10E, seen in Raman spectra alone; 18T2, seen in both Raman and infrared spectra; and 6A2 + 17T1, seen in neither.", "Only a few kinds of bond are examined in naming a mode's motion, so it may also stretch others.", "The lines are at their harmonic, transverse frequencies. Stability away from Γ wasn't calculated. Intensities are areas, averaged over directions and for a mole of the formula as it's written. A relative one has the largest as 100, and is null where symmetry forbids the line. Only the main shares of the kinetic energy are given.", "The remaining notes are on the crystal's structure and ground state.", "The gap in r²SCAN is typically 20 to 30% too narrow, by our tests."], "values": {"infrared_active_lines": 18, "strongest_line_cm-1": 818, "its_intensity_km_per_mol": 5371, "total_intensity_km_per_mol": 12175, "highest_polar_longitudinal_frequency_cm-1": 908, "lines": [{"frequency_cm-1": 68, "symmetry": "T1", "relative_intensity": null, "raman_active": false, "kinetic_energy": "Br 97%"}, {"frequency_cm-1": 76, "symmetry": "T2", "relative_intensity": 0, "raman_active": true, "kinetic_energy": "Br 85%"}, {"frequency_cm-1": 106, "symmetry": "T2", "relative_intensity": 0, "raman_active": true, "kinetic_energy": "Ge 46%, O 40%"}, {"frequency_cm-1": 124, "symmetry": "T1", "relative_intensity": null, "raman_active": false, "kinetic_energy": "Ge 53%, O 40%"}, {"frequency_cm-1": 130, "symmetry": "A2", "relative_intensity": null, "raman_active": false, "kinetic_energy": "Ge 64%, Al 18%, O 18%"}, {"frequency_cm-1": 151, "symmetry": "E", "relative_intensity": null, "raman_active": true, "kinetic_energy": "Ge 47%, O 42%"}, {"frequency_cm-1": 152, "symmetry": "T2", "relative_intensity": 0, "raman_active": true, "kinetic_energy": "Ge 55%, O 36%"}, {"frequency_cm-1": 152, "symmetry": "T1", "relative_intensity": null, "raman_active": false, "kinetic_energy": "O 65%, Al 17%"}, {"frequency_cm-1": 168, "symmetry": "T1", "relative_intensity": null, "raman_active": false, "kinetic_energy": "Ge 49%, O 40%"}, {"frequency_cm-1": 170, "symmetry": "T2", "relative_intensity": 0, "raman_active": true, "kinetic_energy": "O 71%"}, {"frequency_cm-1": 207, "symmetry": "T1", "relative_intensity": null, "raman_active": false, "kinetic_energy": "O 55%, Li 25%, Al 17%"}, {"frequency_cm-1": 232, "symmetry": "T1", "relative_intensity": null, "raman_active": false, "kinetic_energy": "O 81%"}, {"frequency_cm-1": 248, "symmetry": "T2", "relative_intensity": 0, "raman_active": true, "kinetic_energy": "Li 59%, O 26%"}, {"frequency_cm-1": 249, "symmetry": "E", "relative_intensity": null, "raman_active": true, "kinetic_energy": "O 74%"}, {"frequency_cm-1": 256, "symmetry": "A1", "relative_intensity": null, "raman_active": true, "kinetic_energy": "O 74%, Li 26%"}, {"frequency_cm-1": 267, "symmetry": "T2", "relative_intensity": 6, "raman_active": true, "kinetic_energy": "O 62%, Li 23%"}, {"frequency_cm-1": 270, "symmetry": "A2", "relative_intensity": null, "raman_active": false, "kinetic_energy": "O 58%, Li 30%"}, {"frequency_cm-1": 270, "symmetry": "T1", "relative_intensity": null, "raman_active": false, "kinetic_energy": "O 58%, Ge 16%, Li 16%"}, {"frequency_cm-1": 278, "symmetry": "T2", "relative_intensity": 10, "raman_active": true, "kinetic_energy": "O 78%"}, {"frequency_cm-1": 294, "symmetry": "T1", "relative_intensity": null, "raman_active": false, "kinetic_energy": "O 43%, Li 41%"}, {"frequency_cm-1": 311, "symmetry": "T1", "relative_intensity": null, "raman_active": false, "kinetic_energy": "Li 51%, O 36%"}, {"frequency_cm-1": 319, "symmetry": "T2", "relative_intensity": 4, "raman_active": true, "kinetic_energy": "Li 36%, O 31%, Al 21%"}, {"frequency_cm-1": 324, "symmetry": "E", "relative_intensity": null, "raman_active": true, "kinetic_energy": "O 47%, Li 43%"}, {"frequency_cm-1": 340, "symmetry": "A1", "relative_intensity": null, "raman_active": true, "kinetic_energy": "Li 71%, O 29%"}, {"frequency_cm-1": 340, "symmetry": "E", "relative_intensity": null, "raman_active": true, "kinetic_energy": "Li 47%, O 41%"}, {"frequency_cm-1": 352, "symmetry": "T2", "relative_intensity": 0, "raman_active": true, "kinetic_energy": "Li 36%, O 27%, Al 24%"}, {"frequency_cm-1": 365, "symmetry": "T2", "relative_intensity": 29, "raman_active": true, "kinetic_energy": "O 40%, Li 25%, Ge 20%"}, {"frequency_cm-1": 387, "symmetry": "A2", "relative_intensity": null, "raman_active": false, "kinetic_energy": "Li 70%, O 22%"}, {"frequency_cm-1": 394, "symmetry": "E", "relative_intensity": null, "raman_active": true, "kinetic_energy": "Li 70%, O 23%"}, {"frequency_cm-1": 406, "symmetry": "T1", "relative_intensity": null, "raman_active": false, "kinetic_energy": "Li 77%"}, {"frequency_cm-1": 408, "symmetry": "T2", "relative_intensity": 5, "raman_active": true, "kinetic_energy": "Li 38%, O 29%, Al 28%"}, {"frequency_cm-1": 419, "symmetry": "T2", "relative_intensity": 15, "raman_active": true, "kinetic_energy": "Li 61%, O 23%"}, {"frequency_cm-1": 427, "symmetry": "T1", "relative_intensity": null, "raman_active": false, "kinetic_energy": "Li 63%, O 26%"}, {"frequency_cm-1": 470, "symmetry": "E", "relative_intensity": null, "raman_active": true, "kinetic_energy": "O 51%, Li 27%, Al 17%"}, {"frequency_cm-1": 471, "symmetry": "A2", "relative_intensity": null, "raman_active": false, "kinetic_energy": "O 69%, Al 19%"}, {"frequency_cm-1": 535, "symmetry": "A1", "relative_intensity": null, "raman_active": true, "kinetic_energy": "O 97%"}, {"frequency_cm-1": 545, "symmetry": "T1", "relative_intensity": null, "raman_active": false, "kinetic_energy": "O 81%, Ge 15%"}, {"frequency_cm-1": 547, "symmetry": "E", "relative_intensity": null, "raman_active": true, "kinetic_energy": "O 86%"}, {"frequency_cm-1": 601, "symmetry": "E", "relative_intensity": null, "raman_active": true, "kinetic_energy": "O 67%, Al 27%"}, {"frequency_cm-1": 615, "symmetry": "T1", "relative_intensity": null, "raman_active": false, "kinetic_energy": "O 61%, Al 35%"}, {"frequency_cm-1": 626, "symmetry": "T2", "relative_intensity": 0, "raman_active": true, "kinetic_energy": "O 56%, Al 28%, Ge 15%"}, {"frequency_cm-1": 657, "symmetry": "T2", "relative_intensity": 34, "raman_active": true, "kinetic_energy": "O 49%, Al 36%, Ge 15%"}, {"frequency_cm-1": 666, "symmetry": "A2", "relative_intensity": null, "raman_active": false, "kinetic_energy": "O 55%, Al 30%"}, {"frequency_cm-1": 682, "symmetry": "T2", "relative_intensity": 14, "raman_active": true, "kinetic_energy": "O 54%, Al 32%"}, {"frequency_cm-1": 684, "symmetry": "T1", "relative_intensity": null, "raman_active": false, "kinetic_energy": "O 56%, Al 30%"}, {"frequency_cm-1": 793, "symmetry": "A2", "relative_intensity": null, "raman_active": false, "kinetic_energy": "O 79%", "motion": "stretches Al–O and Ge–O"}, {"frequency_cm-1": 811, "symmetry": "T2", "relative_intensity": 7, "raman_active": true, "kinetic_energy": "O 80%", "motion": "stretches Al–O and Ge–O"}, {"frequency_cm-1": 818, "symmetry": "T2", "relative_intensity": 100, "raman_active": true, "kinetic_energy": "O 81%", "motion": "stretches Al–O and Ge–O"}, {"frequency_cm-1": 828, "symmetry": "T1", "relative_intensity": null, "raman_active": false, "kinetic_energy": "O 81%", "motion": "stretches Al–O and Ge–O"}, {"frequency_cm-1": 830, "symmetry": "T2", "relative_intensity": 0, "raman_active": true, "kinetic_energy": "O 81%", "motion": "stretches Al–O and Ge–O"}, {"frequency_cm-1": 853, "symmetry": "A1", "relative_intensity": null, "raman_active": true, "kinetic_energy": "O 100%", "motion": "stretches Ge–O and Al–O"}, {"frequency_cm-1": 864, "symmetry": "E", "relative_intensity": null, "raman_active": true, "kinetic_energy": "O 90%", "motion": "stretches Ge–O"}, {"frequency_cm-1": 874, "symmetry": "T1", "relative_intensity": null, "raman_active": false, "kinetic_energy": "O 88%", "motion": "stretches Ge–O"}, {"frequency_cm-1": 905, "symmetry": "E", "relative_intensity": null, "raman_active": true, "kinetic_energy": "O 79%, Al 18%", "motion": "stretches Al–O and Ge–O"}, {"frequency_cm-1": 913, "symmetry": "T1", "relative_intensity": null, "raman_active": false, "kinetic_energy": "O 80%, Al 20%", "motion": "stretches Al–O and Ge–O"}]}, "structure": {"cell": {"a": 8.645}, "sites": [["Li", "8e", 0.1791, 0.1791, 0.1791], ["Al", "6c", 0.25, 0.5, 0], ["Ge", "6d", 0.25, 0, 0.5], ["O", "24i", 0.0971, 0.3621, 0.6384], ["Br", "2a", 0, 0, 0]], "relaxed_in": "r²SCAN", "starting_structure": "a calculated one from the Materials Project"}, "ground_state": {"method": "r²SCAN", "program": "dft", "energy_above_hull_meV_per_atom": 2, "magnetic_order": "none"}, "notes_on_the_results": {"notes": ["The Born charges, as means over directions and each element's atoms, are 1.07 for Li, 2.59 for Al, 3.06 for Ge, −1.69 for O and −1.02 for Br. A line's dipole needn't follow from the mean Born charges, since their principal values run from −2.39 to −1.18 for O. A flat surface's strongest phonon polariton, at which the permittivity is −1, lies at 880 cm⁻¹."]}, "run_times": {"this_property": ["r²SCAN DFPT Γ-point phonons, permittivity and Born charges with their ground state (46 atoms, 3×3×3 k-mesh, further k-points of its own for the field's response): 92 s on 16 vCPUs (AMD EPYC)."]}}